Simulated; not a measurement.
{"material": "amorphous Hf₅₄Ti₂₂Nb₁₃Al₁₁ oxide", "family": "optical oxide films and glasses", "design": {"base": "Hf", "second": "Nb", "second_percent": 13, "third": "Ti", "third_percent": 22, "fourth": "Al", "fourth_percent": 11}, "nominal_atomic_percent": {"Al": 3.65, "Hf": 17.94, "Nb": 4.32, "O": 66.78, "Ti": 7.31}, "method": "One cell of this glass, which learned potentials quenched from the melt and DFT then relaxed. One cell's values scatter about the glass's. Springs kept the hot anions from pairing. So fast a quench leaves more disorder than a real glass has, and the composition may really crystallise or unmix. VASP then calculated the cells in r²SCAN+rVV10 at one k-point, without spin. A cell counts as relaxed if no force is over 0.15 eV/Å. A learned potential proposes how the ions follow a strain or a field, and directions in which it slides are pinned. That can leave one cell's modulus a fifth too high. The moduli are Voigt's averages, an upper bound. Neighbours are counted within 1.32 times the cation's usual distance to its three nearest anions, and their means are over the cations. The mean bond length averages each kind of bond's median. The formation energy is from the elements' crystals and molecules, whose runs had their own cutoff and k-meshes, with no correction. The electrons' responses are plain r²SCAN's. The spectrum is of independent electrons on a finer mesh, with the empty bands raised by HSE06's shift. Tauc's line is fitted where α is 30,000 to 200,000 per cm, and no gap is given where it ends well below the cells' lowest transitions. The index is at 633 nm, from ε∞ in a finite field, with that spectrum's dispersion.", "check_against_measurements": {"summary": "Against measurements on dense films and bulk glasses of oxides and oxynitrides, this method's mean error, and its root-mean-square error in a change, were: density 1% low and 5% (45 cases); Young's modulus 18% low and 21% (29 cases); index 1% high and 3% (34 cases); dielectric constant κ 3% low and 37% (76 cases); Tauc gap 13% low and 23% (31 cases, and 1 with no value). Over amorphous materials of all sorts, they were 1% high and 2% for 50 bond lengths, and 1% high and 13% for 53 coordination numbers. No formation energy or thermal conductivity was compared.", "properties": {"density": {"bar": "met", "least_change_taken_as_resolved": "12%"}, "Young's modulus": {"bar": "missed, with an error in a change of 21% (23% among films), against a bar of 11% and 64% for predicting no change", "least_change_taken_as_resolved": "26%"}, "refractive index": {"bar": "missed, with an error in a change of 4.1% among films, against a bar of 3.5% and 19% for predicting no change", "least_change_taken_as_resolved": "7%"}, "dielectric constant κ": {"bar": "missed, with an error in a change of 37% (45% among films), against a bar of 15% and 90% for predicting no change", "least_change_taken_as_resolved": "57%"}, "Tauc gap": {"bar": "missed, with an error in a change of 23%, against a bar of 9% and 39% for predicting no change", "least_change_taken_as_resolved": "26%"}, "mean bond length": {"bar": "missed, with an error in a change of 2.7% among films, against a bar of 2% and 22% for predicting no change", "least_change_taken_as_resolved": "4%"}, "mean coordination number": {"bar": "missed, with an error in a change of 13% (15% among films), against a bar of 10% and 69% for predicting no change", "least_change_taken_as_resolved": "17%"}}}, "atoms_in_the_cell": {"Al": 4, "Hf": 18, "Nb": 4, "O": 66, "Ti": 7}, "density_g_per_cm3": 6.884, "youngs_modulus_gpa": 145.81, "mean_coordination": 5.818, "mean_bond_length_angstrom": 2.025, "formation_energy_ev_per_atom": -3.464, "static_dielectric_constant": 17.165, "refractive_index": 2.097, "tauc_gap_ev": 4.351, "bulk_modulus_gpa": 123.179, "shear_modulus_gpa": 55.964, "electronic_dielectric_constant": 4.237, "hse06_gap_between_levels_at_gamma_ev": 4.298, "failures": [], "structure_from_the_learned_potential": {"cubic_cell_side_angstrom": 10.714, "positions_angstrom": {"Al": [[5.256, 4.627, 1.918], [7.945, 8.494, 5.32], [10.31, 10.316, 1.63], [9.4, 2.724, 5.383]], "Hf": [[7.573, 9.252, 2.489], [9.34, 3.777, 2.93], [6.063, 2.955, 4.635], [5.376, 0.886, 8.944], [2.478, 7.902, 5.692], [8.039, 5.297, 7.019], [10.588, 0.075, 4.508], [8.473, 0.185, 10.009], [5.824, 8.578, 8.25], [3.018, 6.055, 8.784], [1.856, 2.584, 2.932], [2.737, 10.119, 3.267], [5.196, 1.141, 1.62], [5.588, 10.555, 5.453], [10.204, 2.045, 7.947], [7.22, 3.293, 10.484], [4.881, 7.977, 1.058], [10.618, 2.819, 0.236]], "Nb": [[2.563, 2.134, 6.446], [1.685, 7.808, 0.561], [0.677, 5.297, 5.732], [2.841, 9.683, 8.371]], "O": [[5.895, 3.013, 1.477], [8.943, 6.644, 10.549], [4.311, 6.15, 1.891], [6.471, 7.474, 2.314], [0.383, 3.795, 2.007], [8.018, 2.733, 4.236], [6.482, 4.225, 6.273], [6.135, 4.793, 3.513], [7.088, 9.876, 4.329], [2.26, 1.36, 4.745], [8.912, 3.273, 7.003], [6.572, 8.943, 6.431], [10.539, 4.448, 9.781], [1.393, 8.716, 7.313], [1.054, 2.194, 9.236], [5.542, 1.245, 3.716], [3.368, 1.091, 2.41], [0.717, 6.941, 5.033], [3.34, 6.746, 4.343], [2.122, 5.976, 6.933], [1.853, 9.504, 9.872], [6.19, 7.865, 10.235], [10.151, 0.843, 0.452], [2.081, 0.5, 7.39], [9.487, 9.275, 5.841], [3.908, 9.496, 4.834], [1.65, 6.424, 1.824], [1.87, 2.381, 0.848], [10.54, 2.236, 3.951], [5.674, 9.863, 1.732], [8.5, 7.929, 3.659], [9.573, 7.97, 8.435], [1.701, 4.441, 4.267], [6.355, 5.132, 0.403], [4.618, 10.461, 7.354], [6.118, 2.807, 8.808], [3.075, 8.81, 1.759], [0.973, 0.329, 2.677], [9.852, 0.037, 8.461], [1.374, 9.389, 4.628], [4.037, 3.234, 5.791], [10.002, 1.173, 6.11], [8.894, 2.216, 9.499], [1.069, 3.198, 6.728], [6.997, 6.841, 8.107], [0.337, 8.769, 1.285], [4.172, 1.471, 10.519], [9.284, 10.411, 3.088], [3.743, 2.297, 8.123], [7.914, 4.767, 9.061], [9.757, 4.515, 4.968], [4.667, 5.178, 8.075], [8.72, 3.14, 1.154], [7.655, 6.62, 5.466], [10.067, 5.677, 7.324], [6.774, 1.163, 0.005], [1.124, 6.788, 9.667], [8.593, 9.611, 0.785], [4.452, 9.705, 9.593], [3.493, 7.272, 10.356], [8.652, 5.562, 2.617], [2.876, 4.37, 9.853], [3.786, 7.981, 7.619], [3.546, 3.893, 2.623], [6.964, 10.246, 8.751], [6.062, 1.632, 6.251]], "Ti": [[2.824, 5.639, 3.027], [10.146, 6.09, 9.254], [7.405, 6.346, 3.541], [2.734, 2.607, 9.956], [10.281, 9.19, 7.514], [7.282, 6.329, 9.979], [5.134, 3.62, 7.411]]}}, "structure_relaxed_by_dft": {"cubic_cell_side_angstrom": 10.703, "positions_angstrom": {"Al": [[5.249, 4.624, 1.917], [7.942, 8.485, 5.313], [10.29, 10.308, 1.621], [9.394, 2.718, 5.374]], "Hf": [[7.573, 9.24, 2.481], [9.32, 3.769, 2.927], [6.042, 2.957, 4.636], [5.384, 0.892, 8.912], [2.487, 7.909, 5.679], [8.036, 5.284, 7.01], [10.574, 0.074, 4.501], [8.465, 0.186, 9.993], [5.82, 8.566, 8.244], [3.011, 6.067, 8.783], [1.853, 2.588, 2.929], [2.734, 10.132, 3.267], [5.192, 1.145, 1.61], [5.586, 10.533, 5.451], [10.192, 2.042, 7.938], [7.212, 3.287, 10.476], [4.878, 7.984, 1.06], [10.608, 2.816, 0.236]], "Nb": [[2.558, 2.121, 6.428], [1.684, 7.789, 0.592], [0.686, 5.286, 5.729], [2.836, 9.667, 8.382]], "O": [[5.903, 3.01, 1.488], [8.935, 6.63, 10.537], [4.303, 6.148, 1.89], [6.467, 7.464, 2.307], [0.379, 3.786, 2.013], [8.0, 2.727, 4.241], [6.468, 4.22, 6.271], [6.122, 4.785, 3.518], [7.082, 9.856, 4.32], [2.253, 1.337, 4.724], [8.909, 3.281, 6.991], [6.569, 8.931, 6.423], [10.515, 4.431, 9.744], [1.394, 8.694, 7.313], [1.056, 2.188, 9.223], [5.523, 1.237, 3.725], [3.364, 1.103, 2.391], [0.732, 6.928, 5.012], [3.361, 6.721, 4.366], [2.118, 5.962, 6.935], [1.851, 9.504, 9.88], [6.178, 7.853, 10.223], [10.141, 0.852, 0.448], [2.074, 0.499, 7.375], [9.484, 9.275, 5.827], [3.907, 9.477, 4.828], [1.642, 6.41, 1.851], [1.873, 2.392, 0.844], [10.526, 2.229, 3.948], [5.682, 9.861, 1.725], [8.504, 7.913, 3.654], [9.553, 7.968, 8.425], [1.719, 4.416, 4.264], [6.337, 5.122, 0.402], [4.609, 10.432, 7.352], [6.094, 2.824, 8.808], [3.071, 8.798, 1.775], [0.966, 0.324, 2.667], [9.849, 0.039, 8.456], [1.377, 9.383, 4.627], [4.034, 3.231, 5.78], [9.984, 1.168, 6.104], [8.876, 2.216, 9.485], [1.065, 3.196, 6.713], [7.001, 6.833, 8.101], [0.327, 8.76, 1.278], [4.181, 1.49, 10.499], [9.264, 10.412, 3.079], [3.736, 2.297, 8.099], [7.898, 4.759, 9.045], [9.751, 4.511, 4.957], [4.671, 5.202, 8.08], [8.71, 3.144, 1.144], [7.658, 6.615, 5.466], [10.062, 5.686, 7.312], [6.766, 1.164, 10.701], [1.121, 6.782, 9.672], [8.597, 9.596, 0.776], [4.454, 9.71, 9.591], [3.491, 7.278, 10.354], [8.632, 5.556, 2.593], [2.864, 4.376, 9.842], [3.783, 7.964, 7.625], [3.559, 3.885, 2.62], [6.963, 10.237, 8.73], [6.041, 1.619, 6.269]], "Ti": [[2.835, 5.629, 3.041], [10.138, 6.086, 9.238], [7.402, 6.342, 3.537], [2.729, 2.606, 9.948], [10.273, 9.186, 7.507], [7.27, 6.317, 9.966], [5.118, 3.637, 7.413]]}}, "run_times": ["melt and quench on the learned potential PET-MAD-S 1.6 (with VASP's single points, to correct its pressure), 6 runs (99 to 102 atoms): 7,617 to 13,079 s each on 4 vCPUs (AMD EPYC).", "r²SCAN+rVV10 relaxation in VASP, 6 runs (99 to 102 atoms): 517 to 1,448 s each on 16 vCPUs (AMD EPYC, Intel Xeon).", "r²SCAN response to a field in VASP, 4 runs (99 to 102 atoms): 1,097 to 2,715 s each on 16 vCPUs (AMD EPYC, Intel Xeon).", "r²SCAN+rVV10 force constants in VASP, 4 runs (99 to 102 atoms): 954 to 1,512 s each on 16 vCPUs (AMD EPYC).", "r²SCAN+rVV10 elastic constants in VASP, 6 runs (99 to 102 atoms): 925 to 2,145 s each on 16 vCPUs (AMD EPYC).", "HSE06 levels in VASP, 4 runs (99 to 102 atoms): 292 to 389 s each on 16 vCPUs (AMD EPYC).", "r²SCAN optical spectrum in VASP, 4 runs (99 to 102 atoms): 884 to 1,687 s each on 16 vCPUs (AMD EPYC)."]}